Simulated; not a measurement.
{"formula": "Pd4Au5In", "space_group": "P-1", "property": "orbital make-up of the electronic states", "method": {"name": "r²SCAN, with Löwdin's projections of the states", "program": "our DFT code", "known_error": "In our tests on 61 crystals, our DFT code and VASP agreed within 0.05 eV on a centre and 1 point on a share nine times in ten, but another choice of orbitals often changes a share by 10 to 60% of itself, and typically moves a centre by 0.1 eV, or by 0.3 for an early metal's d and 0.7 for a metal's p."}, "notes": ["Our DFT code projects the states on free atoms' orbitals, made orthogonal by Löwdin's method, and our own script averages over energy, so counts and shares are approximate.", "A shell's centre is the mean energy of the middle 80% of its filled states, over all its element's atoms, and its marks are the means around their 10% and 90% points. Its count includes its share of the bonds, so a formally empty shell has one too.", "Energies are from the Fermi level, and states are counted down to −12 eV, or −17 for In 5s and In 5p. A shell may have gaps between its marks, so its centre is a mean and needn't be a level. Weight in a distant band can pull a mark far out, and the centre too.", "Densities of states are of both spins, and are converged to about 5%, except beside narrow peaks and in dips. Those at the Fermi level are averaged over about 0.1 eV, so beside a steep edge they take in its tail.", "The rest of the states lies in shells that aren't named, such as most elements' outer s, or in no orbital, as between the atoms. Most metals' empty p shells aren't projected on, so their neighbours' counts and shares take in part of that weight.", "These states are calculated without spin–orbit coupling, which would split Au 5d and In 5p."], "values": {"filled_shells": {"Pd 4d": {"electrons_per_atom": 9.4, "centre_eV": -2.33, "lower_mark_eV": -4.9, "upper_mark_eV": -0.9}, "Au 5d": {"electrons_per_atom": 9.7, "centre_eV": -4.2, "lower_mark_eV": -5.9, "upper_mark_eV": -1.8}, "In 5s": {"electrons_per_atom": 1.2, "centre_eV": -6.29, "lower_mark_eV": -8.5, "upper_mark_eV": -1.1}, "In 5p": {"electrons_per_atom": 2.1, "centre_eV": -4.12, "lower_mark_eV": -6.8, "upper_mark_eV": -0.9}}, "states_at_the_fermi_level_per_eV_per_atom": 0.26, "mean_states_per_eV_per_atom_in_ranges_from_the_fermi_level": {"−1.5 to 0 eV": 1.05, "−0.3 to 0 eV": 0.29, "0 to 0.3 eV": 0.25, "0 to 1.5 eV": 0.28}, "shares_at_the_fermi_level_percent": {"Pd 4d": 35, "Au 5d": 18, "In 5p": 11, "In 5s": 4, "the rest": 32}, "states_at_the_fermi_level_per_eV_per_atom_of_its_element": {"Pd 4d": 0.23, "Au 5d": 0.092, "In 5s": 0.11, "In 5p": 0.3}}, "structure": {"cell": {"a": 4.802, "b": 5.715, "c": 6.569, "alpha": 76.12, "beta": 74.31, "gamma": 77.83}, "sites": [["Pd", "2i", 0.1952, 0.7959, 0.6057], ["Pd", "2i", 0.399, 0.6006, 0.197], ["Au", "1a", 0, 0, 0], ["Au", "2i", 0.2047, 0.3019, 0.5933], ["Au", "2i", 0.4018, 0.0969, 0.2054], ["In", "1c", 0, 0.5, 0]], "relaxed_in": "r²SCAN", "starting_structure": "a calculated one from the Alexandria database"}, "ground_state": {"method": "r²SCAN", "program": "our DFT code", "energy_above_hull_meV_per_atom": 15, "magnetic_order": "none"}, "notes_on_the_results": {"notes": ["Within 1.5 eV of the Fermi level the density of states, per eV and atom and averaged over about 0.1 eV, is highest (2.02) at the lower end of that range. Within 1.5 eV of the Fermi level it is lowest (0.25) at +0.50 eV."]}, "run_times": {"this_property": ["Our DFT code, r²SCAN single point with density of states (10 atoms, 336 k-points, 1,980-point k-mesh for the density of states): 87 s on 16 vCPUs (AMD EPYC)."]}}